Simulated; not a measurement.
{"formula": "In2GaSn3", "space_group": "Cmmm", "property": "relaxed structure and formation energy", "method": {"name": "r²SCAN", "program": "dft", "known_error": "On alloys and other crystals with few anions or none in our tests, it missed measured formation enthalpies by 0.05 eV per atom and volumes by 1.5% on average. Its competing phases and elements may have used any of our builds. Put on one zero, their energies agreed within 0.13 meV per atom in nine of ten, but about one magnetic run in fifty ended in another state."}, "notes": ["A learned potential took the relaxation's first steps, and DFT finished it. No distortion of lower symmetry was looked for, except any that an order of spins or orbitals brings, so the crystal may be unstable against one.", "The values with spin–orbit coupling rest on a further run, with no atom moved. All the others leave it out.", "The hull is built from a list of measured and predicted phases of these elements, in the same method. Most of those were relaxed by a learned potential and then loosely by DFT, which in a few left the potential's cell as it was.", "The states at the Fermi level are averaged over about 0.1 eV.", "A label such as Sn1 counts that element's sites, in the structure's order.", "The formation energy is relative to tetragonal In, α-Ga and grey Sn.", "Our list of phases has no other structure of this formula, so none was compared.", "r²SCAN puts grey tin, the reference for Sn, about 0.1 eV per atom too far below white tin, the metal (against the real difference in Mehl et al., arXiv:2010.07168). So a metal's formation energy can be about 0.1 eV too high for each Sn atom, as our fit to measured intermetallics also finds, with a wide scatter. That changes its energy above the hull only where elemental Sn is a competing phase."], "values": {"formation_energy_eV_per_atom": 0.154, "energy_above_hull_meV_per_atom": 154, "cohesive_energy_eV_per_atom": 2.75, "band_gap_eV": 0.0, "states_at_fermi_level_per_eV_per_atom": 0.48, "unenhanced_sommerfeld_coefficient_mJ_per_K2_per_mol_of_atoms": 1.14, "density_g_per_cm3": 7.09, "volume_Å3_per_atom": 25.6, "magnetic_order": "none", "formation_energy_with_spin_orbit_eV_per_atom": 0.157, "band_gap_with_spin_orbit_eV": 0.0, "states_at_fermi_level_with_spin_orbit_per_eV_per_atom": 0.48, "dimensions_of_bonding": 3, "is_polar": false, "nearest_neighbours_Å": {"Ga–Sn": 2.92, "In–Sn": 3.27}, "neighbours": {"In": "8 Sn (4 at 3.27, 2 at 3.35 and 2 at 3.43 Å) and 4 In (2 at 3.47 and 2 at 3.56 Å)", "Ga": "8 Sn (4 at 2.92 and 4 at 3.21 Å)", "Sn1": "4 Ga at 3.21 Å, 4 In at 3.43 Å and 6 Sn (4 at 3.53 and 2 at 3.56 Å)", "Sn2": "2 Ga at 2.92 Å (75° apart), 6 In (4 at 3.27 and 2 at 3.35 Å) and 4 Sn (2 at 3.53 and 2 at 3.56 Å) [anticuboctahedron]"}, "shortest_distances_of_other_pairs_Å": {"Ga–Ga": 3.56, "In–Ga": 3.96}, "lowest_mixture_of_other_formulas": [{"formula": "Sn", "share_of_atoms": 0.5}, {"formula": "In", "share_of_atoms": 0.333}, {"formula": "Ga", "share_of_atoms": 0.167}], "energy_above_that_mixture_meV_per_atom": 154}, "structure": {"cell": {"a": 5.335, "b": 16.163, "c": 3.562}, "sites": [["In", "4i", 0, 0.3188, 0], ["Ga", "2a", 0, 0, 0], ["Sn", "2c", 0.5, 0, 0.5], ["Sn", "4j", 0, 0.1433, 0.5]], "relaxed_in": "r²SCAN", "before_relaxation": {"source": "a calculated one from the Alexandria database", "space_group": "Cmmm", "cell": {"a": 5.395, "b": 16.102, "c": 3.627}, "sites": [["In", "4i", 0, 0.3209, 0], ["Ga", "2a", 0, 0, 0], ["Sn", "2c", 0.5, 0, 0.5], ["Sn", "4j", 0, 0.1435, 0.5]]}}, "notes_on_the_results": {"notes": ["No moments survive from a start with parallel spins."]}, "run_times": {"relaxation_and_ground_state": ["The learned potential PET-MAD, first guess at the structure, which DFT may not use (6 atoms): 18 s on 4 vCPUs (Intel Xeon).", "r²SCAN single point, 3 runs (6 atoms): from 8 s (240 k-points, light settings) to 13 s (240 k-points, spin-polarised, light settings) on 4 vCPUs (AMD EPYC), summing to 30 s.", "r²SCAN relaxation (6 atoms, 280 k-points, 11 steps): 36 s on 4 vCPUs (AMD EPYC).", "r²SCAN relaxation (6 atoms, 560 k-points, 7 steps): 15 s on 16 vCPUs (AMD EPYC).", "r²SCAN single point with band energies (6 atoms, 288 k-points, bands at 236 k-points): 7 s on 16 vCPUs (AMD EPYC).", "r²SCAN single point with density of states (6 atoms, 140 k-points, 1,120-point k-mesh for the density of states): 15 s on 4 vCPUs (AMD EPYC).", "r²SCAN+SOC single point with density of states (6 atoms, 140 k-points, 1,120-point k-mesh for the density of states): 17 s on 16 vCPUs (AMD EPYC).", "Together these used 17 vCPU-minutes."]}}